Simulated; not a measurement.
{"series": "the passivants of one O vacancy (at O213, a vacancy of O) in a stack of Si₄O₅N₂ on Si(001), by the passivant", "what_changes": "the passivant", "about": "These values are gathered from the members' own records, and the series may have further members that aren't given here. A pair of members is compared in the methods that have both. The methods disagree on it if two put it in opposite orders, each by more than any stated margin, and it's otherwise too close to tell if one is within that margin. Signs are counted likewise. A percentage is null where the mean size is within the margin. Agreement between methods doesn't show that they're right.", "quantities": [{"quantity": "the binding energy against the free atoms or radicals, in eV, with the Fermi level at mid-gap in Si", "methods_and_checks": ["Plane-wave PAW DFT, with waves that fade out about a cutoff of 510 eV and end at 561, the one k-point (¼, ¼, ¼) and 0.01 eV of Gaussian smearing. The meta-GGA r²SCAN and the screened hybrid HSE06 each relaxed all the atoms, at a fixed lattice. The learned potential PET-MAD proposed the forms. Each defect is in its lowest held charge, and a group such as OH is whole unless a note says otherwise. A layer's band edges are calculated apart, in the same functional on a k-mesh, and lined up by the potential at its inner atoms. They are the bulk material's, and lack a thin layer's confinement, though a monolayer's are those of the lone sheet. A crystal's have r²SCAN's shift from spin–orbit coupling, which nothing else has, and a glass's lie in the tails of its bands. Against 10 measured activation energies of H₂'s reaction with dangling bonds and of the H's loss, with zero-point terms, HSE06 was 0.35 eV off on average (16% of their size). That missed our marks, but beat predicting no change between like cases. The others' mean misses were: HISS 0.36 eV (17%), r²SCAN 0.39 eV (18%). At the Si and Ge of a channel, its barriers counted from H₂ in the gas were on average 0.33 eV too low (21%), and its energies to free an H atom 0.48 eV too high (18%). Some of the measured barriers count from H₂ dissolved in the oxide, which could move that first error by 0.1 eV (6%) either way. Those are all in Si, SiGe, SiC or SiO₂, and no other material's, passivant's or step's energy was checked. r²SCAN's anharmonic X–H stretches were on average 2.6% from 12 measured ones, some of them on free surfaces. That failed our check, as it did no better between like cases than predicting no change. Against 10 measured levels of dangling bonds at Si and SiC under SiO₂, HSE06 was 0.58 eV off on average (28% of the gap). That failed our check, as it did no better between like cases than predicting no change. On Si its +1/0 levels were on average 0.31 eV too low (28%), and its 0/−1 levels 0.13 eV too high (12%). On SiC those of a C adatom over a second-layer C, which may not be the measured centre, were 2.01 eV too high (62%). Against 46 measured levels of main-group defects in bulk crystals, placed in the middle of such stacks' channels, HSE06 gave a value for 43, and was 0.13 eV off on average (7% of the gap). That missed our marks, but beat predicting no change between like cases. Against 24 measured levels of transition metals placed likewise, HSE06 was 0.18 eV off on average (13% of the gap). That passed our check. Against 9 measured levels in insulators, which are less surely assigned, HSE06 gave a value for 7, and was 0.54 eV off on average (8% of the insulator's calculated gap), mostly too low. That missed our marks, but beat predicting no change between like cases. Against 36 measured valence offsets at insulators, HSE06 was 0.73 eV off on average (36% of their size), mostly too low. That missed our marks, but beat predicting no change between like cases. HSE06's isotropic hyperfine couplings were a median of 22% from 9 measured ones. That missed our marks, but beat predicting no change between like cases."], "members": [{"member": "2 F", "HSE06": 11.25, "HISS": 11.69, "r²SCAN": 11.63}, {"member": "2 H", "HSE06": 6.3, "HISS": 6.64, "r²SCAN": 6.35}, {"member": "F", "HSE06": 5.7, "HISS": 5.99, "r²SCAN": 5.94}, {"member": "H", "HSE06": 3.05, "HISS": 3.3, "r²SCAN": 3.17}], "agreement": {"margin": 0.05, "all methods": {"on_each_member's_sign": {"agree": 4, "disagree": 0}, "on_each_pair's_order": {"agree": 6, "disagree": 0}}, "HISS against HSE06": {"on_each_member's_sign": {"agree": 4, "disagree": 0}, "on_each_pair's_order": {"agree": 6, "disagree": 0}, "mean_difference": 0.33, "mean_absolute_difference_as_percent_of_the_mean_size": 5.0, "mean_absolute_difference_in_changes_between_members_as_percent_of_their_mean_size": 2.5}, "r²SCAN against HSE06": {"on_each_member's_sign": {"agree": 4, "disagree": 0}, "on_each_pair's_order": {"agree": 6, "disagree": 0}, "mean_difference": 0.198, "mean_absolute_difference_as_percent_of_the_mean_size": 3.0, "mean_absolute_difference_in_changes_between_members_as_percent_of_their_mean_size": 4.4}}}, {"quantity": "the energy that passivation takes up, in eV, with atoms exchanged with their elements and the Fermi level at mid-gap in Si", "methods_and_checks": ["Plane-wave PAW DFT, with waves that fade out about a cutoff of 510 eV and end at 561, the one k-point (¼, ¼, ¼) and 0.01 eV of Gaussian smearing. The meta-GGA r²SCAN and the screened hybrid HSE06 each relaxed all the atoms, at a fixed lattice. The learned potential PET-MAD proposed the forms. Each defect is in its lowest held charge, and a group such as OH is whole unless a note says otherwise. A layer's band edges are calculated apart, in the same functional on a k-mesh, and lined up by the potential at its inner atoms. They are the bulk material's, and lack a thin layer's confinement, though a monolayer's are those of the lone sheet. A crystal's have r²SCAN's shift from spin–orbit coupling, which nothing else has, and a glass's lie in the tails of its bands. Against 10 measured activation energies of H₂'s reaction with dangling bonds and of the H's loss, with zero-point terms, HSE06 was 0.35 eV off on average (16% of their size). That missed our marks, but beat predicting no change between like cases. The others' mean misses were: HISS 0.36 eV (17%), r²SCAN 0.39 eV (18%). At the Si and Ge of a channel, its barriers counted from H₂ in the gas were on average 0.33 eV too low (21%), and its energies to free an H atom 0.48 eV too high (18%). Some of the measured barriers count from H₂ dissolved in the oxide, which could move that first error by 0.1 eV (6%) either way. Those are all in Si, SiGe, SiC or SiO₂, and no other material's, passivant's or step's energy was checked. r²SCAN's anharmonic X–H stretches were on average 2.6% from 12 measured ones, some of them on free surfaces. That failed our check, as it did no better between like cases than predicting no change. Against 10 measured levels of dangling bonds at Si and SiC under SiO₂, HSE06 was 0.58 eV off on average (28% of the gap). That failed our check, as it did no better between like cases than predicting no change. On Si its +1/0 levels were on average 0.31 eV too low (28%), and its 0/−1 levels 0.13 eV too high (12%). On SiC those of a C adatom over a second-layer C, which may not be the measured centre, were 2.01 eV too high (62%). Against 46 measured levels of main-group defects in bulk crystals, placed in the middle of such stacks' channels, HSE06 gave a value for 43, and was 0.13 eV off on average (7% of the gap). That missed our marks, but beat predicting no change between like cases. Against 24 measured levels of transition metals placed likewise, HSE06 was 0.18 eV off on average (13% of the gap). That passed our check. Against 9 measured levels in insulators, which are less surely assigned, HSE06 gave a value for 7, and was 0.54 eV off on average (8% of the insulator's calculated gap), mostly too low. That missed our marks, but beat predicting no change between like cases. Against 36 measured valence offsets at insulators, HSE06 was 0.73 eV off on average (36% of their size), mostly too low. That missed our marks, but beat predicting no change between like cases. HSE06's isotropic hyperfine couplings were a median of 22% from 9 measured ones. That missed our marks, but beat predicting no change between like cases."], "members": [{"member": "2 F", "HSE06": -9.69, "HISS": -10.4, "r²SCAN": -9.92}, {"member": "2 H", "HSE06": -1.77, "HISS": -2.12, "r²SCAN": -1.68}, {"member": "F", "HSE06": -4.93, "HISS": -5.34, "r²SCAN": -5.09}, {"member": "H", "HSE06": -0.79, "HISS": -1.04, "r²SCAN": -0.84}], "agreement": {"margin": 0.05, "all methods": {"on_each_member's_sign": {"agree": 4, "disagree": 0}, "on_each_pair's_order": {"agree": 6, "disagree": 0}}, "HISS against HSE06": {"on_each_member's_sign": {"agree": 4, "disagree": 0}, "on_each_pair's_order": {"agree": 6, "disagree": 0}, "mean_difference": -0.43, "mean_absolute_difference_as_percent_of_the_mean_size": 10.0, "mean_absolute_difference_in_changes_between_members_as_percent_of_their_mean_size": 4.8}, "r²SCAN against HSE06": {"on_each_member's_sign": {"agree": 4, "disagree": 0}, "on_each_pair's_order": {"agree": 6, "disagree": 0}, "mean_difference": -0.0875, "mean_absolute_difference_as_percent_of_the_mean_size": 3.1, "mean_absolute_difference_in_changes_between_members_as_percent_of_their_mean_size": 3.6}}}, {"quantity": "the level +1/0 with the passivant, in eV over the valence edge of Si", "methods_and_checks": ["Plane-wave PAW DFT, with waves that fade out about a cutoff of 510 eV and end at 561, the one k-point (¼, ¼, ¼) and 0.01 eV of Gaussian smearing. The meta-GGA r²SCAN and the screened hybrid HSE06 each relaxed all the atoms, at a fixed lattice. The learned potential PET-MAD proposed the forms. Each defect is in its lowest held charge, and a group such as OH is whole unless a note says otherwise. A layer's band edges are calculated apart, in the same functional on a k-mesh, and lined up by the potential at its inner atoms. They are the bulk material's, and lack a thin layer's confinement, though a monolayer's are those of the lone sheet. A crystal's have r²SCAN's shift from spin–orbit coupling, which nothing else has, and a glass's lie in the tails of its bands. Against 10 measured activation energies of H₂'s reaction with dangling bonds and of the H's loss, with zero-point terms, HSE06 was 0.35 eV off on average (16% of their size). That missed our marks, but beat predicting no change between like cases. The others' mean misses were: HISS 0.36 eV (17%), r²SCAN 0.39 eV (18%). At the Si and Ge of a channel, its barriers counted from H₂ in the gas were on average 0.33 eV too low (21%), and its energies to free an H atom 0.48 eV too high (18%). Some of the measured barriers count from H₂ dissolved in the oxide, which could move that first error by 0.1 eV (6%) either way. Those are all in Si, SiGe, SiC or SiO₂, and no other material's, passivant's or step's energy was checked. r²SCAN's anharmonic X–H stretches were on average 2.6% from 12 measured ones, some of them on free surfaces. That failed our check, as it did no better between like cases than predicting no change. Against 10 measured levels of dangling bonds at Si and SiC under SiO₂, HSE06 was 0.58 eV off on average (28% of the gap). That failed our check, as it did no better between like cases than predicting no change. On Si its +1/0 levels were on average 0.31 eV too low (28%), and its 0/−1 levels 0.13 eV too high (12%). On SiC those of a C adatom over a second-layer C, which may not be the measured centre, were 2.01 eV too high (62%). Against 46 measured levels of main-group defects in bulk crystals, placed in the middle of such stacks' channels, HSE06 gave a value for 43, and was 0.13 eV off on average (7% of the gap). That missed our marks, but beat predicting no change between like cases. Against 24 measured levels of transition metals placed likewise, HSE06 was 0.18 eV off on average (13% of the gap). That passed our check. Against 9 measured levels in insulators, which are less surely assigned, HSE06 gave a value for 7, and was 0.54 eV off on average (8% of the insulator's calculated gap), mostly too low. That missed our marks, but beat predicting no change between like cases. Against 36 measured valence offsets at insulators, HSE06 was 0.73 eV off on average (36% of their size), mostly too low. That missed our marks, but beat predicting no change between like cases. HSE06's isotropic hyperfine couplings were a median of 22% from 9 measured ones. That missed our marks, but beat predicting no change between like cases."], "members": [{"member": "2 H", "note": "In HSE06 these two charges are never the lowest together.", "HSE06": -2.01, "HISS": -1.97, "TASK": -2.62, "r²SCAN": -2.25}, {"member": "F", "HSE06": 0.45, "HISS": 0.64, "TASK": 0.15, "r²SCAN": 0.18}, {"member": "H", "HSE06": 0.36, "HISS": 0.5, "TASK": 0.11, "r²SCAN": 0.09}], "agreement": {"margin": 0.05, "HISS against HSE06": {"on_each_member's_sign": {"agree": 3, "disagree": 0}, "on_each_pair's_order": {"agree": 3, "disagree": 0}, "mean_difference": 0.123, "mean_absolute_difference_as_percent_of_the_mean_size": 13.1, "mean_absolute_difference_in_changes_between_members_as_percent_of_their_mean_size": 6.1}, "TASK against HSE06": {"on_each_member's_sign": {"agree": 3, "disagree": 0}, "on_each_pair's_order": {"agree": 2, "disagree": 0, "too_close_to_tell": 1}, "mean_difference": -0.387, "mean_absolute_difference_as_percent_of_the_mean_size": 41.1, "mean_absolute_difference_in_changes_between_members_as_percent_of_their_mean_size": 14.6}, "r²SCAN against HSE06": {"on_each_member's_sign": {"agree": 3, "disagree": 0}, "on_each_pair's_order": {"agree": 3, "disagree": 0}, "mean_difference": -0.26, "mean_absolute_difference_as_percent_of_the_mean_size": 27.7, "mean_absolute_difference_in_changes_between_members_as_percent_of_their_mean_size": 1.2}}}, {"quantity": "the level 0/−1 with the passivant, in eV over the valence edge of Si", "methods_and_checks": ["Plane-wave PAW DFT, with waves that fade out about a cutoff of 510 eV and end at 561, the one k-point (¼, ¼, ¼) and 0.01 eV of Gaussian smearing. The meta-GGA r²SCAN and the screened hybrid HSE06 each relaxed all the atoms, at a fixed lattice. The learned potential PET-MAD proposed the forms. Each defect is in its lowest held charge, and a group such as OH is whole unless a note says otherwise. A layer's band edges are calculated apart, in the same functional on a k-mesh, and lined up by the potential at its inner atoms. They are the bulk material's, and lack a thin layer's confinement, though a monolayer's are those of the lone sheet. A crystal's have r²SCAN's shift from spin–orbit coupling, which nothing else has, and a glass's lie in the tails of its bands. Against 10 measured activation energies of H₂'s reaction with dangling bonds and of the H's loss, with zero-point terms, HSE06 was 0.35 eV off on average (16% of their size). That missed our marks, but beat predicting no change between like cases. The others' mean misses were: HISS 0.36 eV (17%), r²SCAN 0.39 eV (18%). At the Si and Ge of a channel, its barriers counted from H₂ in the gas were on average 0.33 eV too low (21%), and its energies to free an H atom 0.48 eV too high (18%). Some of the measured barriers count from H₂ dissolved in the oxide, which could move that first error by 0.1 eV (6%) either way. Those are all in Si, SiGe, SiC or SiO₂, and no other material's, passivant's or step's energy was checked. r²SCAN's anharmonic X–H stretches were on average 2.6% from 12 measured ones, some of them on free surfaces. That failed our check, as it did no better between like cases than predicting no change. Against 10 measured levels of dangling bonds at Si and SiC under SiO₂, HSE06 was 0.58 eV off on average (28% of the gap). That failed our check, as it did no better between like cases than predicting no change. On Si its +1/0 levels were on average 0.31 eV too low (28%), and its 0/−1 levels 0.13 eV too high (12%). On SiC those of a C adatom over a second-layer C, which may not be the measured centre, were 2.01 eV too high (62%). Against 46 measured levels of main-group defects in bulk crystals, placed in the middle of such stacks' channels, HSE06 gave a value for 43, and was 0.13 eV off on average (7% of the gap). That missed our marks, but beat predicting no change between like cases. Against 24 measured levels of transition metals placed likewise, HSE06 was 0.18 eV off on average (13% of the gap). That passed our check. Against 9 measured levels in insulators, which are less surely assigned, HSE06 gave a value for 7, and was 0.54 eV off on average (8% of the insulator's calculated gap), mostly too low. That missed our marks, but beat predicting no change between like cases. Against 36 measured valence offsets at insulators, HSE06 was 0.73 eV off on average (36% of their size), mostly too low. That missed our marks, but beat predicting no change between like cases. HSE06's isotropic hyperfine couplings were a median of 22% from 9 measured ones. That missed our marks, but beat predicting no change between like cases."], "members": [{"member": "F", "HSE06": 0.6, "HISS": 0.88, "TASK": 0.33, "r²SCAN": 0.32}, {"member": "H", "HSE06": 0.58, "HISS": 0.9, "TASK": 0.29, "r²SCAN": 0.31}], "agreement": {"margin": 0.05, "HISS against HSE06": {"on_each_member's_sign": {"agree": 2, "disagree": 0}, "on_each_pair's_order": {"agree": 0, "disagree": 0, "too_close_to_tell": 1}, "mean_difference": 0.3, "mean_absolute_difference_as_percent_of_the_mean_size": 50.8, "mean_absolute_difference_in_changes_between_members_as_percent_of_their_mean_size": null}, "TASK against HSE06": {"on_each_member's_sign": {"agree": 2, "disagree": 0}, "on_each_pair's_order": {"agree": 0, "disagree": 0, "too_close_to_tell": 1}, "mean_difference": -0.28, "mean_absolute_difference_as_percent_of_the_mean_size": 47.5, "mean_absolute_difference_in_changes_between_members_as_percent_of_their_mean_size": null}, "r²SCAN against HSE06": {"on_each_member's_sign": {"agree": 2, "disagree": 0}, "on_each_pair's_order": {"agree": 0, "disagree": 0, "too_close_to_tell": 1}, "mean_difference": -0.275, "mean_absolute_difference_as_percent_of_the_mean_size": 46.6, "mean_absolute_difference_in_changes_between_members_as_percent_of_their_mean_size": null}}}]}